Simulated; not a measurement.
{"material": "amorphous SiO₂/largely crystalline HfO₂ with an oxide layer of Tc, at 10.9×10¹⁴ cations/cm²", "family": "thinner and thicker dipole layers between amorphous silica and largely crystalline hafnia", "design": {"dopant": "Tc", "codopant": null, "share": 50, "cations": 12}, "added_cations_1e14_per_cm2": {"Tc": 10.88}, "method": "Learned potentials made this structure. NEP89 quenched the two films, and PET-MAD relaxed them, and then, with every mass set to 25 u, melted the middle of the stack at 5000 K, held it at 3200 K for 4.5 ps, cooled it to 1400 K in 9 ps and then to 100 K, and relaxed it. r²SCAN at 500 eV (PAW, Γ point, dipole correction) then relaxed it for up to 12 steps, towards 0.12 eV/Å. Atoms tagged 0 stayed where the potentials put them, and those tagged 2 moved as one body. The undoped stacks' and crystalline oxides' values were calculated beforehand in the DFT code, with the same PAW files. A threshold shift is the vacuum step of a blank, which is the same stack with a layer of HfO₂, less this stack's. In trials with Tc alone, at eight cations a cell, no chain of bonds joined the silica to the hafnia in 8 of 11 cells. The shift of such a cell is that of two separate faces with the oxide between them, and not of a bonded gate stack. The blank's layer has as many cations as this one. What HSE06 adds to the blank is taken from a blank with eight. No cell was tested for whether bonds still join the silica to the hafnia.", "check_against_measurements": "At this dose the method failed its check. With La, Al and Y, mean shifts from the blank were 0.37 V off, where predicting no shift gives 0.29, though the three came out in the measured order. From the stack with no layer, which wasn't the check's zero, they were 0.20 V off. The measured values were interpolated or scaled from other doses, and the other elements and quantities are unchecked at this one. No measured shift was compared for Tc.", "limits": "There is no silicon channel, gate metal or fixed charge, and the layer was put at the interface by hand. The potentials have no explicit long-range electrostatics. PET-MAD's energies favour large dipoles more than r²SCAN's do, so it probably exaggerates differences between layers. The slab's free faces can set its gap. The melt's height is fixed by an assumed volume for each oxide, which the added thickness mostly repeats.", "note": "This is one small glass. Its step scatters from glass to glass by 0.6 to 1.2 V, depending on the layer, so only the mean of many is a prediction. A state's shares are as the DFT code divides it among the atoms, and another division would give other shares.", "zero_of_the_shifts": "The blank only adds HfO₂ to HfO₂, which should shift nothing, yet its vacuum step lies 0.41 ± 0.05 V from that of the stack with no layer, for an unknown cause. So the zero of these shifts is unsure by about that much, and those from the blank were mostly more negative than the measured ones.", "r2SCAN": {"vacuum_step_hafnia_less_silica_eV": -2.033, "slab_gap_eV": 0.937, "highest_filled_state_shares": {"O": 0.95, "Si": 0.03, "Hf": 0.0, "Tc": 0.02}, "lowest_empty_state_shares": {"O": 0.46, "Si": 0.0, "Hf": 0.04, "Tc": 0.51}, "threshold_shift_V": 0.05, "largest_force_left_eV_per_angstrom": 1.344, "dopants": {"Tc": {"effective_coordination_number": 3.94, "oxygen_bond_angstrom": 1.724, "share_of_its_oxygens_on_Si": 0.12, "share_of_its_oxygens_on_Hf": 0.39}}, "Si_O_Si_bridges": 45, "oxygens_on_one_Si": 6, "O_O_bonds": 0}, "structure_from_the_learned_potentials": {"cell_angstrom": [10.5, 10.5, 35.0], "elements": "O O O O Si O Si O O O O O Si O O Si Si Si O Si Si O O O Si O Si O O Si O O O Si O O O O O Si Si O O Si O O O O O Si Si O O O O O O Si Si O Si O O O Si Si O O Si O O Si O O Hf Hf O O O O O O O O O Hf Hf O Hf O Hf Hf Hf Hf O O Hf O Hf O O O O O O O O Hf Hf O Hf Hf Hf O O O Hf O O O O O O Hf O Hf O O O O O O Hf Hf O O O Hf O O O O Hf Hf O O O O O Tc O O Tc Tc O O Tc O O O Tc O O O O O O O O Tc O Tc O O Tc O Tc O O O O O O O O O O O O Tc O O Tc Tc O O O O", "tags": "101100001101111010111001000011101101111100010001011101000000111001010010112112121122211212111222212212111212222211222221211211111212212111122212111111111111111111111111111111111111111111111111111111", "positions_angstrom": [[4.28, 9.054, 8.964], [8.443, 6.073, 7.632], [5.678, 4.928, 11.63], [4.832, 10.318, 11.303], [9.724, 2.888, 8.113], [2.887, 0.908, 7.817], [4.263, 3.494, 6.785], [10.034, 6.24, 5.622], [4.081, 3.606, 14.725], [3.07, 9.196, 17.268], [4.219, 4.968, 6.118], [10.037, 6.583, 9.933], [3.709, 1.734, 8.947], [5.02, 6.913, 10.234], [0.778, 7.813, 11.981], [7.697, 0.242, 5.643], [8.889, 5.371, 13.605], [8.454, 5.959, 5.998], [8.102, 0.352, 11.415], [10.017, 6.936, 11.518], [5.203, 6.479, 11.776], [3.634, 6.554, 7.98], [2.22, 6.694, 5.816], [2.382, 9.841, 11.816], [1.938, 1.7, 6.731], [7.77, 4.581, 5.408], [6.352, 8.117, 5.902], [4.83, 7.526, 5.758], [7.863, 5.221, 10.15], [5.247, 10.102, 9.76], [9.557, 2.05, 12.121], [3.028, 2.708, 6.029], [8.915, 8.796, 8.744], [9.045, 5.604, 9.083], [8.655, 2.882, 6.926], [9.225, 1.935, 9.362], [8.231, 6.8, 14.05], [10.041, 5.651, 12.493], [3.048, 1.572, 10.428], [8.561, 1.824, 10.838], [7.491, 9.409, 8.286], [9.236, 10.458, 5.199], [0.541, 7.594, 7.716], [3.431, 0.552, 11.66], [6.641, 9.567, 5.17], [3.904, 3.24, 8.378], [10.012, 4.357, 8.748], [6.76, 9.649, 9.674], [6.643, 8.289, 7.485], [3.878, 7.507, 9.273], [7.165, 4.35, 11.354], [1.5, 2.578, 14.685], [7.672, 0.173, 7.277], [0.745, 9.392, 9.887], [0.144, 10.117, 7.484], [0.609, 8.67, 5.315], [5.844, 3.1, 6.614], [0.024, 8.908, 8.564], [0.727, 7.261, 6.116], [7.322, 1.73, 5.09], [1.678, 8.67, 10.985], [8.684, 7.818, 11.698], [2.553, 7.589, 10.176], [1.306, 0.767, 5.559], [0.179, 10.134, 5.854], [7.718, 7.939, 12.985], [0.671, 2.4, 7.532], [7.836, 4.44, 12.828], [3.73, 6.478, 6.382], [7.495, 7.1, 5.356], [5.159, 1.028, 9.007], [7.357, 3.101, 5.997], [2.261, 8.978, 25.412], [7.539, 1.839, 25.827], [7.424, 7.131, 29.481], [10.348, 0.594, 21.8], [5.103, 3.655, 24.329], [8.572, 1.882, 29.909], [0.117, 0.32, 23.752], [8.898, 3.633, 28.096], [10.389, 1.897, 26.268], [3.796, 8.472, 22.305], [3.322, 5.378, 29.907], [0.924, 3.629, 27.904], [0.885, 8.881, 29.862], [3.968, 9.05, 24.429], [6.48, 7.217, 25.835], [8.573, 8.88, 29.91], [1.192, 3.487, 25.785], [6.173, 3.634, 27.897], [1.203, 5.26, 23.015], [6.682, 0.052, 25.899], [6.499, 3.487, 25.824], [7.424, 3.632, 29.483], [3.328, 8.885, 29.906], [6.132, 8.883, 29.851], [4.764, 8.884, 28.376], [0.019, 4.112, 24.228], [10.016, 8.882, 28.387], [3.327, 1.882, 29.905], [6.406, 7.132, 21.87], [3.643, 3.632, 28.088], [7.659, 5.362, 26.203], [3.161, 0.213, 23.389], [4.267, 6.801, 15.608], [3.648, 7.132, 28.096], [1.49, 6.596, 21.321], [4.763, 1.884, 28.376], [7.427, 0.13, 29.483], [0.883, 1.883, 29.864], [10.015, 1.883, 28.388], [2.177, 3.63, 29.486], [0.754, 0.128, 25.616], [5.278, 0.23, 24.419], [8.896, 7.135, 28.091], [6.127, 5.383, 29.853], [2.177, 7.132, 29.487], [6.174, 7.13, 27.895], [0.926, 7.135, 27.902], [5.108, 5.42, 26.272], [3.647, 0.134, 28.089], [9.744, 5.327, 21.986], [7.435, 4.163, 20.879], [2.182, 0.131, 29.488], [2.245, 8.98, 20.11], [1.119, 7.174, 25.729], [10.163, 5.442, 26.27], [4.954, 1.997, 26.236], [8.036, 4.06, 24.142], [0.88, 5.386, 29.855], [10.403, 8.845, 26.228], [8.57, 5.384, 29.906], [4.761, 5.381, 28.378], [3.928, 1.919, 24.421], [6.131, 1.885, 29.85], [3.969, 2.06, 21.612], [2.301, 1.71, 25.554], [3.414, 10.455, 21.341], [5.011, 8.878, 26.221], [8.9, 0.132, 28.097], [0.926, 0.131, 27.907], [6.175, 0.131, 27.896], [3.867, 5.357, 24.691], [10.011, 5.385, 28.382], [7.943, 6.76, 24.23], [10.409, 6.576, 24.145], [4.118, 4.301, 19.95], [9.503, 4.635, 14.91], [3.53, 1.362, 13.038], [4.324, 10.249, 17.691], [2.353, 6.652, 23.994], [9.966, 0.626, 19.645], [4.743, 6.998, 21.752], [2.876, 2.935, 13.778], [4.502, 9.107, 14.195], [1.831, 5.342, 14.938], [6.962, 0.356, 22.544], [7.572, 8.801, 26.114], [5.779, 9.494, 17.314], [4.172, 1.159, 16.774], [0.885, 7.989, 20.482], [2.049, 8.035, 14.53], [2.538, 3.815, 24.024], [10.378, 8.934, 21.53], [4.142, 5.502, 22.424], [3.87, 6.664, 12.698], [8.236, 1.484, 14.384], [5.568, 10.17, 21.77], [4.409, 6.983, 20.119], [8.918, 5.404, 24.788], [6.759, 2.006, 22.771], [8.878, 0.525, 13.188], [6.258, 7.474, 12.492], [9.108, 2.245, 17.442], [9.097, 4.016, 21.015], [0.131, 6.672, 16.574], [3.662, 7.656, 14.298], [7.255, 2.812, 10.877], [10.398, 10.458, 13.567], [4.212, 0.115, 19.472], [9.568, 2.5, 21.799], [1.727, 3.959, 21.381], [7.662, 10.101, 23.935], [0.826, 4.111, 17.177], [2.487, 3.968, 12.516], [1.664, 0.827, 21.227], [7.224, 0.951, 18.973], [2.466, 2.415, 19.15], [7.843, 9.449, 13.54], [0.475, 5.169, 15.929], [0.059, 7.547, 19.104], [2.284, 5.328, 26.091], [3.048, 3.157, 20.522], [8.786, 0.829, 18.308], [9.764, 4.121, 19.487], [8.868, 10.011, 17.258], [8.245, 0.125, 21.434], [5.019, 7.197, 24.307]]}, "structure_after_r2SCAN": {"cell_angstrom": [10.5, 10.5, 35.0], "elements": "O O O O Si O Si O O O O O Si O O Si Si Si O Si Si O O O Si O Si O O Si O O O Si O O O O O Si Si O O Si O O O O O Si Si O O O O O O Si Si O Si O O O Si Si O O Si O O Si O O Hf Hf O O O O O O O O O Hf Hf O Hf O Hf Hf Hf Hf O O Hf O Hf O O O O O O O O Hf Hf O Hf Hf Hf O O O Hf O O O O O O Hf O Hf O O O O O O Hf Hf O O O Hf O O O O Hf Hf O O O O O Tc O O Tc Tc O O Tc O O O Tc O O O O O O O O Tc O Tc O O Tc O Tc O O O O O O O O O O O O Tc O O Tc Tc O O O O", "tags": "101100001101111010111001000011101101111100010001011101000000111001010010112112121122211212111222212212111212222211222221211211111212212111122212111111111111111111111111111111111111111111111111111111", "positions_angstrom": [[4.28, 9.049, 8.964], [8.443, 6.073, 7.632], [5.687, 4.92, 11.644], [4.824, 10.326, 11.298], [9.724, 2.888, 8.113], [2.887, 0.908, 7.817], [4.263, 3.494, 6.785], [10.034, 6.24, 5.622], [4.19, 3.731, 14.569], [2.482, 9.714, 16.81], [4.219, 4.968, 6.118], [10.041, 6.584, 9.937], [3.71, 1.736, 8.943], [4.996, 6.891, 10.238], [0.77, 7.841, 11.978], [7.697, 0.242, 5.643], [8.879, 5.404, 13.606], [8.454, 5.959, 5.998], [8.093, 0.349, 11.4], [10.02, 6.953, 11.516], [5.199, 6.463, 11.776], [3.634, 6.554, 7.98], [2.22, 6.694, 5.816], [2.375, 9.868, 11.817], [1.938, 1.7, 6.731], [7.77, 4.581, 5.408], [6.352, 8.117, 5.902], [4.83, 7.526, 5.758], [7.869, 5.229, 10.154], [5.243, 10.101, 9.756], [9.532, 2.031, 12.14], [3.028, 2.708, 6.029], [8.915, 8.793, 8.743], [9.049, 5.607, 9.082], [8.655, 2.882, 6.926], [9.236, 1.935, 9.366], [8.202, 6.825, 14.039], [10.046, 5.687, 12.516], [3.053, 1.588, 10.428], [8.556, 1.812, 10.831], [7.491, 9.409, 8.286], [9.236, 10.458, 5.199], [0.541, 7.594, 7.716], [3.431, 0.572, 11.659], [6.641, 9.567, 5.17], [3.904, 3.24, 8.378], [10.012, 4.357, 8.748], [6.754, 9.645, 9.672], [6.643, 8.289, 7.485], [3.868, 7.506, 9.275], [7.176, 4.355, 11.355], [1.685, 2.583, 14.927], [7.672, 0.173, 7.277], [0.743, 9.407, 9.882], [0.144, 10.117, 7.484], [0.609, 8.67, 5.315], [5.844, 3.1, 6.614], [0.024, 8.908, 8.564], [0.727, 7.261, 6.116], [7.322, 1.73, 5.09], [1.675, 8.694, 10.985], [8.684, 7.831, 11.692], [2.547, 7.608, 10.182], [1.306, 0.767, 5.559], [0.179, 10.134, 5.854], [7.7, 7.95, 12.96], [0.671, 2.4, 7.532], [7.858, 4.443, 12.829], [3.73, 6.478, 6.382], [7.495, 7.1, 5.356], [5.157, 1.027, 9.003], [7.357, 3.101, 5.997], [1.334, 9.134, 25.071], [6.605, 2.028, 25.505], [6.515, 7.316, 29.134], [9.442, 0.702, 21.502], [4.134, 3.84, 23.967], [7.663, 2.066, 29.562], [-0.817, 0.556, 23.458], [7.989, 3.817, 27.749], [9.474, 2.094, 25.923], [2.829, 8.646, 21.967], [2.412, 5.562, 29.559], [0.015, 3.813, 27.556], [-0.024, 9.065, 29.514], [3.031, 9.24, 24.086], [5.521, 7.414, 25.483], [7.664, 9.064, 29.562], [0.233, 3.685, 25.428], [5.264, 3.818, 27.549], [0.236, 5.408, 22.594], [5.767, 0.232, 25.555], [5.535, 3.655, 25.468], [6.515, 3.816, 29.135], [2.418, 9.07, 29.558], [5.222, 9.067, 29.503], [3.854, 9.068, 28.029], [-0.972, 4.316, 23.868], [9.106, 9.066, 28.04], [2.418, 2.066, 29.558], [5.401, 7.345, 21.475], [2.734, 3.816, 27.741], [6.798, 5.544, 25.916], [2.205, 0.368, 23.071], [4.21, 6.833, 15.656], [2.739, 7.317, 27.749], [0.544, 6.847, 20.987], [3.854, 2.068, 28.028], [6.518, 0.315, 29.135], [-0.026, 2.068, 29.517], [9.106, 2.067, 28.041], [1.268, 3.815, 29.139], [-0.143, 0.32, 25.288], [4.323, 0.42, 24.123], [7.987, 7.319, 27.744], [5.218, 5.567, 29.506], [1.268, 7.316, 29.139], [5.265, 7.315, 27.547], [0.017, 7.319, 27.555], [4.222, 5.591, 25.896], [2.738, 0.319, 27.742], [8.848, 5.399, 21.478], [6.448, 4.315, 20.551], [1.273, 0.316, 29.14], [1.286, 9.17, 19.782], [0.153, 7.349, 25.366], [9.26, 5.607, 25.918], [4.02, 2.211, 25.886], [7.07, 4.227, 23.814], [-0.03, 5.57, 29.507], [9.485, 9.025, 25.876], [7.66, 5.569, 29.558], [3.852, 5.566, 28.031], [2.983, 2.09, 24.044], [5.222, 2.069, 29.502], [3.04, 2.258, 21.401], [1.374, 1.912, 25.203], [2.446, 10.632, 21.001], [4.102, 9.048, 25.874], [7.991, 0.316, 27.749], [0.016, 0.315, 27.559], [5.266, 0.315, 27.549], [2.908, 5.538, 24.336], [9.102, 5.569, 28.034], [6.917, 6.88, 23.847], [9.379, 6.733, 23.789], [3.307, 4.435, 19.641], [9.504, 4.72, 14.947], [3.534, 1.392, 13.042], [3.804, 10.485, 17.505], [1.335, 6.794, 23.634], [9.368, -0.05, 19.468], [3.743, 7.171, 21.365], [2.904, 2.954, 13.825], [4.516, 9.08, 14.159], [1.803, 5.393, 15.072], [6.056, 0.542, 22.173], [6.652, 8.968, 25.743], [5.134, 9.464, 17.42], [4.125, 1.417, 16.68], [-0.127, 8.266, 20.241], [2.038, 8.038, 14.476], [1.543, 4.012, 23.662], [9.547, 9.024, 21.582], [3.168, 5.679, 22.072], [3.876, 6.62, 12.726], [8.114, 1.505, 14.367], [4.621, 10.344, 21.508], [3.376, 7.154, 19.745], [7.941, 5.587, 24.448], [5.833, 2.187, 22.399], [8.82, 0.542, 13.206], [6.246, 7.482, 12.464], [9.566, 1.708, 17.191], [8.106, 4.146, 20.486], [0.039, 6.942, 16.436], [3.654, 7.644, 14.298], [7.267, 2.818, 10.881], [10.321, 10.522, 13.703], [3.406, 0.335, 19.259], [8.658, 2.594, 21.139], [0.84, 4.158, 20.988], [6.738, 10.329, 23.593], [0.643, 4.471, 17.399], [2.294, 3.914, 12.594], [0.74, 1.09, 20.982], [7.103, 1.351, 18.405], [1.698, 2.48, 18.875], [7.807, 9.468, 13.522], [0.396, 5.365, 15.998], [-1.08, 7.71, 18.993], [1.381, 5.518, 25.762], [2.203, 3.327, 20.209], [8.555, 0.561, 17.945], [8.59, 4.33, 18.906], [8.276, 9.784, 16.9], [7.31, 0.291, 21.033], [4.036, 7.372, 23.964]]}, "run_times": ["melt and quench of 2 cells with the learned potential PET-MAD, 64 runs (198 atoms): 2,517 to 8,341 s each on 4 vCPUs (AMD EPYC, Intel Xeon).", "r²SCAN relaxation, 91 runs (198 atoms): 390 to 1,770 s each on 16 vCPUs (AMD EPYC, Intel Xeon).", "HSE06 single point (198 atoms): 1,706 s on 16 vCPUs (AMD EPYC).", "r²SCAN relaxation, 2 runs (198 atoms): 1,779 to 1,845 s each on 16 vCPUs (AMD EPYC, Intel Xeon)."]}